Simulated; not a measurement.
{"formula": "ScCrO3", "space_group": "P2_13", "property": "band gap and magnetic moments under pressure", "method": {"name": "r²SCAN+U (U = 1 eV on Cr), from cells of slightly less and more volume with the shape and atoms relaxed, at 0 K", "program": "dft", "known_error": "In our tests of r²SCAN on nine mostly stiff crystals without moments, the gap's dE/d ln V was on average 1.0 eV from the measured one and its dE/dP 7 meV per GPa, though a soft crystal's error per GPa can be many times that, and those tests say nothing of a magnet's slopes."}, "notes": ["The remaining notes are on the crystal's structure and ground state.", "In our tests on oxides, the gap in r²SCAN with a U missed measured ones by 0.5 eV on average, and was about as often too wide as too narrow.", "r²SCAN+U can choose the wrong magnetic order, or give one to a crystal that really has none."], "caution": "Some of these results are doubtful; see the notes after them.", "values": {"gap_slope_with_pressure_meV_per_GPa": 4.6, "gap_slope_with_log_volume_eV": -0.94, "least_direct_gap_slope_with_log_volume_eV": null, "log_moment_slope_with_log_volume": 0.28, "hydrostatic_bulk_modulus_GPa": 203}, "structure": {"cell": {"a": 6}, "sites": [["Sc", "4a", 0.368, 0.368, 0.368], ["Cr", "4a", 0.0929, 0.0929, 0.0929], ["O", "12b", 0.0211, 0.277, 0.3625]], "relaxed_in": "r²SCAN+U (U = 1 eV on Cr)", "starting_structure": "a calculated one from the Alexandria database"}, "ground_state": {"method": "r²SCAN+U", "program": "dft", "energy_above_hull_meV_per_atom": 87, "band_gap_eV": 2.99, "magnetic_order": "antiferromagnetic"}, "notes_on_the_results": {"notes": ["With 2% less and more volume (steps of 0.02 in ln V), and the shape and atoms relaxed, in the same magnetic order, the pressure changes by +4.23 and −3.88 GPa, which is a bulk modulus of 203 GPa.", "The r²SCAN+U gap changes by +15 meV when squeezed and by −23 meV when stretched, so dE/d ln V is −0.94 eV and dE/dP is 4.6 meV per GPa. The two sides differ, so that slope is rough.", "The least direct gap changes by +6 meV when squeezed and by −24 meV when stretched. Those make no single slope. The squeezed side alone gives a dE/d ln V of −0.28 eV and the stretched side −1.21, and neither counts as a result.", "The integral of the spin density's size, which is 0.61 μB per atom, changes by −0.56% when squeezed and by +0.57% when stretched, so d ln m/d ln V is 0.28.", "A slope of under 1 eV in the volume is within the method's error, so even its sign is unsure.", "The remaining notes are on the crystal's structure and ground state.", "Another structure of this formula, one from the Materials Project in space group Pnma, lies 63 meV per atom below the crystal."]}, "run_times": {"this_property": ["r²SCAN+U relaxation in a fixed cell, 6 runs (20 atoms, 200 k-points, spin-polarised): from 22 s (1 step) to 93 s (4 steps) on 16 vCPUs, summing to 4.5 min.", "r²SCAN+U single point with band energies, 3 runs (20 atoms, 200 k-points, bands at 57 k-points, spin-polarised): 27 to 66 s each on 16 vCPUs, summing to 2.5 min.", "Together these used 1.9 vCPU-hours."]}}